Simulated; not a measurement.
{"formula": "InGa3Sn3", "space_group": "R-3", "property": "Mössbauer parameters", "of": {"nucleus": "119Sn"}, "method": {"name": "r²SCAN", "program": "dft", "known_error": "In our tests its isomer shifts missed 27 measured ones by 0.12 mm/s on average, and its splittings were typically a quarter off, and too large for tin(II)."}, "notes": ["The parameters are for atoms at rest. Velocities are for the γ ray of 23.87 keV. The splitting has the sign of eQVzz, for the excited level's tabulated quadrupole moment Q of −132 mb (Stone, IAEA, INDC(NDS)-0833, 2021).", "The isomer shift is against CaSnO₃ or SnO₂, from the density at the nucleus by a straight line that is fitted to the measured shifts of 27 sites. How well it ranks similar crystals hasn't been tested.", "Spin–orbit coupling is left out, which can move the gradients at and beside In and Sn. In our tests it moved some heavy elements' by next to nothing, and Bi's in Bi₂Se₃ by over half.", "The remaining notes are on the crystal's structure and ground state.", "r²SCAN puts grey tin, the reference for Sn, about 0.1 eV per atom too far below white tin, the metal (against the real difference in Mehl et al., arXiv:2010.07168). So a metal's formation energy can be about 0.1 eV too high for each Sn atom, as our fit to measured intermetallics also finds, with a wide scatter. That changes its energy above the hull only where elemental Sn is a competing phase."], "values": {"sites": {"Sn": {"isomer_shift_mm_per_s": 2.74, "quadrupole_splitting_mm_per_s": -0.21, "Vzz_1e21_V_per_m2": 2.33, "asymmetry": 0.8, "Vzz_axis": "towards a neighbouring Sn"}}}, "structure": {"cell": {"a": 6.276, "c": 29.594}, "sites": [["In", "6c", 0, 0, 0.1678], ["Ga", "18f", 0.0057, 0.2483, 0.5544], ["Sn", "18f", 0.0043, 0.4152, 0.3782]], "relaxed_in": "r²SCAN", "starting_structure": "a calculated one from the Alexandria database"}, "ground_state": {"method": "r²SCAN", "program": "dft", "energy_above_hull_meV_per_atom": 136, "magnetic_order": "none"}, "notes_on_the_results": {"notes": ["At Sn, a coarser mesh of k-points changes the quadrupole splitting by 0.02 mm/s.", "By Löwdin's projections, Sn's valence shell holds 1.57 s and 2.27 p electrons, of which the p orbital along the axis of Vzz holds 0.74 electrons, and the two across it 0.76 each on average. These counts move charge from anions to cations, so they compare only between sites with like neighbours, and to about 0.03 electron. In our tests an imbalance of under 0.2 electron followed the gradient poorly. In a few test crystals an s electron was worth about +3.6 mm/s of shift, and a p electron −0.4."]}, "run_times": {"this_property": ["r²SCAN single point with electric field gradients, 2 runs (14 atoms): 12 s (256 k-points) and 27 s (648 k-points) on 16 vCPUs (Intel Xeon).", "r²SCAN single point (14 atoms, 256 k-points): 33 s on 16 vCPUs (Intel Xeon).", "Together these used 19 vCPU-minutes."]}}